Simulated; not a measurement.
{"formula": "Ru2GaAl", "space_group": "P4/mmm", "property": "optical response and colour of a metal", "method": {"name": "r²SCAN", "program": "dft", "known_error": "In our tests on 21 metals, its reflectance near 633 nm missed the measured one by 4 percentage points in the median, but by 19 to 28 in copper, TiN and AuAl₂, and in an earlier test by 38 in VN."}, "notes": ["The spectrum is that of independent particles, without local fields or spin–orbit coupling. The free electrons' damping isn't calculated, but taken as 0.1 eV. The transitions between bands are smeared by 0.1 eV, and their lifetimes, which would smooth peaks and dips, are left out.", "A reflectance is a flat surface's at normal incidence, and the colour is that of its mirror reflection in daylight. They and ε are means over polarisations. The film is free-standing and has that mean ε, and the sunlight is AM1.5G. The sphere is far smaller than the wavelength, and a value for a range is a mean over photon energy. The dip is the lowest clear local minimum from 390 to 750 nm, and its place is only rough.", "The lowest plasmon is taken as the first energy at which ε₁ rises through zero with an ε₂ under 2, or under 5 if that zero is sharp. The strongest peak of energy loss can lie far higher. Over 8 eV ε₁ often grazes zero, so the plasmon can be many eV wide, and another zero could have counted. Its energy hasn't been tested against measurement."], "structure": {"cell": {"a": 2.992, "c": 5.974}, "sites": [["Ru", "2g", 0, 0, 0.2493], ["Ga", "1c", 0.5, 0.5, 0], ["Al", "1d", 0.5, 0.5, 0.5]], "relaxed_in": "r²SCAN", "starting_structure": "a calculated one from the Alexandria database"}, "values": {"unscreened_plasma_energy_of_free_electrons_eV": 7.45, "least_unscreened_plasma_energy_over_polarisations_eV": 7.34, "polarisation_of_plasmon_and_onset": "none, as they are those of the mean ε", "lowest_plasmon_eV": 20.11, "interband_onset_eV": null, "reflectance_percent": {"450 nm": 40, "550 nm": 24, "633 nm": 45, "650 nm": 55}, "permittivity_at_633_nm": {"ε1": -2.2, "ε2": 3.5}, "dip_in_reflectance": {"wavelength_nm": 570, "reflectance_percent": 23}, "interband_ε2": {"0.5 eV": 27, "0.75 eV": 7.9, "1 eV": 4.2, "1.25 eV": 2.3, "1.5 eV": 1.5, "2 eV": 2.9, "3 eV": 12, "5 eV": 5.6}, "plasmonic_quality_−ε1/ε2_at_633_nm": 0.63, "colour_CIELAB": {"L*": 60, "a*": 17, "b*": -14, "C*": 22}, "sunlight_absorbed_by_an_opaque_piece_percent": 33, "daylight_through_a_10_nm_film_percent": 59, "width_of_hyperbolic_range_eV": 0.0, "absorption_of_a_small_sphere_in_water_um2_per_um3": {"400 to 700 nm": 24, "700 to 1350 nm": 3.9}, "mean_interband_ε2_from_800_to_2500_nm": 6.2}, "ground_state": {"method": "r²SCAN", "program": "dft", "energy_above_hull_meV_per_atom": 1, "magnetic_order": "none"}, "notes_on_the_results": {"notes": ["The free electrons' plasma energy is 7.45 eV (7.5 across c and 7.3 along c). The mean ε₁ first rises through zero at 2.07 eV, but with an ε₂ of 3.9 that is too damped to count as a plasmon. With such a loss a zero counts only if its width is under a fifth of its energy, and this one's width is 0.42 eV. The lowest zero that is sharp, or has little loss, is the plasmon at 20.11 eV.", "Up to 8 eV, the mean ε₂ of the transitions between bands has local peaks of 13 at 4.0 eV and 11 at 7.0 eV. It is already over 1 at 0.3 eV, the lowest energy that is looked at, so no onset is given. A clear window, in which it stays under 1 just above the plasmon, is looked for only where the plasmon lies under 5 eV.", "Between 0.5 and 5 eV, a small sphere of it in water absorbs with its most prominent peak at 1.89 eV, where its cross-section for each volume is 63 μm² per μm³ and ε is −3.7 + 3.2i. By 5 eV that cross-section has risen further, to 83. The sphere's plasmon needs ε₁ near −3.5 and a small ε₂."]}, "run_times": {"this_property": ["r²SCAN single point with independent-particle optics (4 atoms, 1,000 k-points, 53 bands, k·p interpolation between the k-points): 31 s on 4 vCPUs (Intel Xeon)."]}}